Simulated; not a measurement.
{"step": "H2* → 2 H*", "covered_by": "Si*, 20 in the cell, or 12.6 a nm²", "face": "MnP-type RhSi(011)", "about": "Part of a network of reactions for the thermal atomic layer deposition of RhSi on itself. The slab was cut from the crystal at rev-vdW-DF2's lattice (a = 5.570, b = 3.107, c = 6.393 Å), and is 7.0 Å thick, with its lowest 50% of atoms held and Si outermost. In rev-vdW-DF2 it had the lowest surface energy of 38 endings of 9 low-index faces that aren't polar, each in its smallest cell, at chemical potentials midway between those of the film's equilibria with its two neighbouring solids. In rev-vdW-DF2's tests of this slab with Cl, CO and an adatom, a finer k-mesh than the energies' moved an energy of adsorption by up to 0.02 eV (1.2%), and more held layers by 0.05 eV (3.8%), where the percentages are of those energies' mean size. The film is taken to be this form of the crystal, though it may grow in another, or be amorphous.", "method": "Plane-wave PAW DFT in our DFT code. rev-vdW-DF2 made the structures and vibrations, from starts that learned potentials proposed, and r²SCAN+rVV10, optB88-vdW and RPBE are single points on those structures. optB88-vdW is close kin to rev-vdW-DF2, so their agreement shows little. RPBE has no dispersion, so it binds large fragments too weakly, to the slab and to each other. A star marks what is adsorbed. Energies are electronic, with no zero-point energy unless they say so. PET-MAD ran with D3 dispersion. The slab is Rh48Si48, with its lowest 48 atoms held, in a cell of 1.58 nm² by 25 Å, with a dipole correction. Its k-mesh is 2×2 shifted for structures and 2×2 shifted for energies, which are extrapolated from a Gaussian smearing of 0.2 eV. Each energy had a search for lower electronic states. rev-vdW-DF2's also tested for a magnet, and the other methods have spin only where it found one. In a bond or a structure the slab's atoms are marked (s) and the layer's (l), and z is from the slab's highest atom under the layer alone. Atoms count as bonded within 1.22 times the sum of their covalent radii plus 0.1 Å, and hollows of different stacking aren't told apart. Wavenumbers are with the slab held still, so by the reduced mass the stretch of a bond to one of its atoms is too low, by up to about half where that atom is much the lighter. The layer is held still too, so the stretch of a heavy atom's bond to one of its light atoms can be several times too low. The layer serves as the surface. Its atoms stay near their places in the lowest arrangement found in which all touch the slab, and none of the slab's moves by over about 1.8 Å. Each energy is taken against that layer alone. Whatever the equation names is added to the whole layer. Whether such a layer would form, or last at a process's temperature, isn't tested here. Each reactant and product is at its lowest found, in a cell of its own with the whole layer. But H2* was sought by landing the free molecule, so a lower form may lie behind a barrier. A path may pass through such a form, and the values still count from the given one.", "the_layer_alone_in_rev-vdW-DF2": {"copies_by_their_bonds": {"Si to 2 Rh and 1 Si": 8, "Si to 1 Rh and 1 Si": 7, "Si to 1 Si": 3, "Si to 2 Rh": 1, "Si to 1 Rh and 2 Si": 1}, "contacts_of_bonding_length_between_copies": {"Si–Si": 27}}, "search": "The learned potential PET-MAD began 18 scans and 40 guesses with the bonds half made, and refined the lowest. DFT tried 3 of its lowest paths, and a lower one may exist. Moves between sites are taken to be faster than the step.", "known_errors": ["Against 15 barriers of small molecules on Ru, Rh, Ir and NiAl, derived from measurements (three are those of functionals that match molecular beams, one of them RPBE), the mean absolute error was 0.41 eV (46% of the mean size) in rev-vdW-DF2, 0.50 (55%) in r²SCAN+rVV10, 0.35 (39%) in optB88-vdW and 0.16 (18%) in RPBE. On average rev-vdW-DF2 put the 7 from the gas 0.56 eV (77%) too low, the 5 splittings on the surface 0.29 eV (31%) too low and the 3 recombinations 0.28 eV (22%) too high. In rev-vdW-DF2, 29 differences between them of over 0.2 eV (0.87 on average) were 58% off, and 86% had the right sign. So rev-vdW-DF2 missed our pass mark (0.2 eV and 25%, with differences under 50% off and 85% right in sign). RPBE met it. Trends between faces are barely tested. No measured case had a halogen, a precursor or a large ligand, or was on Mo or a silicide.", "That check is of clean faces. Among spectators only two values were checked, water's binding among O on Ru and CO's barrier to burning among O on Rh (with 0.44 of a layer, against the measured 0.5), and the mean absolute error was 0.18 eV (20% of the mean size) in rev-vdW-DF2, 0.33 (37%) in r²SCAN+rVV10, 0.18 (21%) in optB88-vdW and 0.27 (30%) in RPBE. These are too few for a pass.", "A lower arrangement may exist. A fragment that is no step's reactant has seldom had such a start.", "Of 161 random states and tops on covered faces, a search twice as long from another seed found one lower by over 0.1 eV for 29 (18%), by 1.12 eV at most, and only a higher one for 25. It found one for 1 of the 2 that had none.", "In 14 random cases with no spin in the narrower cells, VASP's r²SCAN+rVV10 gave the saddles' heights over their two ends within 0.008 eV of this program's on average (1.0% of their mean size), and 0.04 eV at worst."], "outcome": "The top is a saddle that was converged on DFT's forces, with a negative curvature along its mode. DFT relaxations from its two sides gave the structures before and after it. Those could stop at 0.05 eV/Å, so either may be a shelf and no true minimum.", "top_above_the_reactants_eV": {"covered": {"rev-vdW-DF2": 0.63, "r²SCAN+rVV10": 0.63, "optB88-vdW": 0.69, "RPBE": 0.72, "range": "0.09 eV, 13% of their mean size (0.06 eV without RPBE)"}, "clean": {"rev-vdW-DF2": 0.21, "r²SCAN+rVV10": 0.15, "optB88-vdW": 0.32, "RPBE": 0.39}}, "top_above_the_free_molecule_eV": {"covered": {"rev-vdW-DF2": 0.56, "r²SCAN+rVV10": 0.56, "optB88-vdW": 0.6, "RPBE": 0.74, "range": "0.18 eV, 29% of their mean size (0.04 eV without RPBE)", "signs": "agree"}, "clean": {"rev-vdW-DF2": 0.16, "r²SCAN+rVV10": 0.09, "optB88-vdW": 0.25, "RPBE": 0.4}}, "top_above_the_products_eV": {"covered": {"rev-vdW-DF2": 1.26, "r²SCAN+rVV10": 1.51, "optB88-vdW": 1.31, "RPBE": 1.32, "range": "0.25 eV, 19% of their mean size (0.25 eV without RPBE)"}, "clean": {"rev-vdW-DF2": 0.73, "r²SCAN+rVV10": 0.84, "optB88-vdW": 0.88, "RPBE": 0.84}}, "reaction_energy_eV": {"covered": {"rev-vdW-DF2": -0.62, "r²SCAN+rVV10": -0.88, "optB88-vdW": -0.62, "RPBE": -0.6, "range": "0.28 eV, 41% of their mean size (0.26 eV without RPBE)", "signs": "agree"}, "clean": {"rev-vdW-DF2": -0.52, "r²SCAN+rVV10": -0.69, "optB88-vdW": -0.55, "RPBE": -0.46}}, "rise_of_the_top_from_the_clean_face_eV": {"rev-vdW-DF2": 0.4, "r²SCAN+rVV10": 0.47, "optB88-vdW": 0.35, "RPBE": 0.34, "range": "0.13 eV, 33% of their mean size (0.12 eV without RPBE)", "signs": "agree"}, "rates": {"about": "By transition-state theory, at kT/h over the highest in free energy of the top and the two sides, with no tunnelling, diffusion or count of equivalent paths. Where two fragments meet, a constant is per site, and is to be multiplied by both coverages. The adsorbate's atoms vibrate harmonically on a rigid slab, with imaginary modes and those under 50 cm⁻¹ raised to that, which understates the entropy of what is loosely bound. They leave out the layer's own vibrations and the entropy of its arrangements.", "°C": [200, 300, 400], "forward": {"rev-vdW-DF2_zero_point_change_to_the_top_eV": -0.02, "rev-vdW-DF2_prefactor_over_the_top_at_300_°C_per_s": "5.8e+09", "log10_rate_constant_per_s": {"rev-vdW-DF2": [3.4, 4.4, 5.1], "r²SCAN+rVV10": [3.5, 4.4, 5.1], "optB88-vdW": [2.8, 3.9, 4.6], "RPBE": [2.5, 3.6, 4.4], "range": [1.0, 0.8, 0.7], "range_without_RPBE": [0.7, 0.5, 0.5]}}, "backward": {"rev-vdW-DF2_zero_point_change_to_the_top_eV": -0.11, "rev-vdW-DF2_prefactor_over_the_top_at_300_°C_per_s": "7.8e+12", "log10_rate_constant_per_s": {"rev-vdW-DF2": [0.6, 2.8, 4.4], "r²SCAN+rVV10": [-2.1, 0.6, 2.4], "optB88-vdW": [0.1, 2.4, 4.0], "RPBE": [0.0, 2.3, 3.9], "range": [2.7, 2.2, 2.0], "range_without_RPBE": [2.7, 2.2, 2.0]}}, "from_the_gas": {"about": "Of an ideal gas that is trapped at every collision, and then either leaves or takes this step, on 15 sites a nm².", "collisions_per_site_and_s_at_10_Pa": [57000.0, 52000.0, 48000.0], "log10_chance_per_collision": {"rev-vdW-DF2": [-7.5, -6.5, -5.8], "r²SCAN+rVV10": [-7.5, -6.5, -5.8], "optB88-vdW": [-7.9, -6.9, -6.1], "RPBE": [-9.4, -8.1, -7.2], "range": [1.9, 1.6, 1.4], "range_without_RPBE": [0.4, 0.4, 0.3]}}}, "in_rev-vdW-DF2": {"apart": {"H2*": "no bond to the slab", "H*": "H to 1 Si"}, "along_the_path": {"before": {"eV_against_the_top_on_the_structures_mesh": -0.62, "parting_H1–H2_Å": 0.75, "bonded": "no bond to the slab"}, "top": {"eV_against_the_top_on_the_structures_mesh": 0.0, "parting_H1–H2_Å": 1.0, "bonded": "H to 1 Si (×2)"}, "after": {"eV_against_the_top_on_the_structures_mesh": -1.04, "parting_H1–H2_Å": 3.06, "bonded": "H to 1 Si (×2)"}}, "at_the_top": {"bonds_to_the_slab_Å": {"H1–Si(l)": [1.8], "H2–Si(l)": [1.83]}, "own_bonds_Å": {"H1–H2": 1.0}, "bader_charge_e": -0.32, "bader_charges_e": {"H1": -0.22, "H2": -0.1}, "work_function_eV": {"the_layer_alone": 4.66, "with_it": 4.57}, "wavenumbers_cm-1": "876i 398 726 918 1091 1194", "structure_Å": "H1 0.00 0.00 3.28; H2 -0.54 -0.84 3.32; Si(l) 0.09 1.20 1.94; Si(l) -1.51 -2.02 2.31"}}, "run_times": ["a search for a fragment's layers with the learned potential PET-MAD (132 atoms): 6,828 s on 16 vCPUs (AMD EPYC).", "anneals by molecular dynamics, and relaxations with a learned potential, and not DFT (116 atoms): 104 s on one shared H100.", "relaxations with a learned potential, and not DFT (116 atoms): 1 s on one shared H100.", "rev-vdW-DF2 relaxation of a slab in our DFT code, 5 runs (116 atoms): 104 to 224 s each on 16 vCPUs (AMD EPYC, Intel Xeon).", "rev-vdW-DF2 single point on a slab in our DFT code, with a search for lower electronic states, 4 runs (116 to 118 atoms): 42 to 795 s each on 16 vCPUs (AMD EPYC, Intel Xeon).", "a search for a fragment's poses with the learned potential PET-MAD (118 atoms): 284 s on 16 vCPUs (Intel Xeon).", "a search for a step's saddles with the learned potential PET-MAD (118 atoms): 2,814 s on 16 vCPUs (Intel Xeon).", "rev-vdW-DF2 search for a saddle and its ends in our DFT code, with the learned potential PET-MAD choosing the steps (118 atoms): 1,042 s on 16 vCPUs (AMD EPYC).", "r²SCAN+rVV10 single point on a slab in our DFT code, with a search for lower electronic states, 2 runs (116 to 118 atoms): 130 to 243 s each on 16 vCPUs (AMD EPYC).", "optB88-vdW single point on a slab in our DFT code, with a search for lower electronic states, 2 runs (116 to 118 atoms): 49 to 137 s each on 16 vCPUs (AMD EPYC, Intel Xeon).", "RPBE single point on a slab in our DFT code, with a search for lower electronic states, 2 runs (116 to 118 atoms): 36 to 73 s each on 16 vCPUs (AMD EPYC, Intel Xeon).", "rev-vdW-DF2 force constants of an adsorbate by finite differences in our DFT code (118 atoms): 455 s on 16 vCPUs (Intel Xeon)."]}